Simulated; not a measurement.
{"formula": "Ca6Ni2In", "space_group": "Immm", "property": "relaxed structure and formation energy", "method": {"name": "r²SCAN", "program": "dft", "known_error": "On magnetic metals in our tests, it missed measured formation enthalpies by 0.08 eV per atom and volumes by 2% on average. Its competing phases and elements may have used any of our builds. Put on one zero, their energies agreed within 0.13 meV per atom in nine of ten, but about one magnetic run in fifty ended in another state."}, "notes": ["A learned potential took the relaxation's first steps, and DFT finished it. No distortion of lower symmetry was looked for, except any that an order of spins or orbitals brings, so the crystal may be unstable against one.", "The hull is built from a list of measured and predicted phases of these elements, in the same method. Most of those were relaxed by a learned potential and then loosely by DFT, which in a few left the potential's cell as it was.", "In our tests the cohesive energies of 22 transition metals missed by 0.4 eV per atom on average, and a compound carries its elements' errors in proportion.", "The states at the Fermi level are averaged over about 0.1 eV.", "A label such as Ca1 counts that element's sites, in the structure's order.", "The formation energy is relative to fcc Ca, ferromagnetic fcc Ni and tetragonal In.", "Our list of phases has no other structure of this formula, so none was compared.", "r²SCAN can give a metal moments that are too large, or that the real one lacks, and can choose the wrong order."], "values": {"formation_energy_eV_per_atom": -0.171, "energy_above_hull_meV_per_atom": 58, "cohesive_energy_eV_per_atom": 2.86, "band_gap_eV": 0.0, "states_at_fermi_level_per_eV_per_atom": 0.57, "unenhanced_sommerfeld_coefficient_mJ_per_K2_per_mol_of_atoms": 1.35, "density_g_per_cm3": 3.05, "volume_Å3_per_atom": 28.55, "magnetic_order": "ferromagnetic", "kind_of_order_is_decided_in_this_method": true, "net_moment_μB_per_formula_unit": 1.06, "dimensions_of_bonding": 3, "is_polar": false, "nearest_neighbours_Å": {"Ni–Ni": 2.28, "Ca–Ni": 2.9, "Ca–In": 3.2}, "neighbours": {"Ca1": "2 Ni at 3.07 and 3.43 Å, 2 In at 3.20 and 3.49 Å and 8 Ca at 3.56 to 3.77 Å", "Ca2": "3 Ni (2 at 2.90 and 1 at 2.99 Å), 1 In at 3.51 Å and 8 Ca at 3.56 to 3.78 Å", "Ca3": "3 Ni (2 at 2.94 and 1 at 3.45 Å, the nearest two 45° apart), 2 In at 3.36 and 3.73 Å and 7 Ca at 3.65 to 3.78 Å", "Ni1 and Ni2": "1 Ni at 2.28 to 2.33 Å and 8 Ca (6 at 2.90 to 3.07 and 2 at 3.43 to 3.45 Å)", "In1": "12 Ca (4 at 3.49, 4 at 3.51 and 4 at 3.73 Å) [icosahedron]", "In2": "8 Ca (4 at 3.20 and 4 at 3.36 Å)"}, "shortest_distances_of_other_pairs_Å": {"Ni–In": 3.8}, "lowest_mixture_of_other_formulas": [{"formula": "Ca3Ni2", "space_group": "C2/m", "share_of_atoms": 0.556, "formation_energy_eV_per_atom": -0.102, "structure_is_from": "our own calculations"}, {"formula": "Ca8In3", "space_group": "P-1", "share_of_atoms": 0.407, "formation_energy_eV_per_atom": -0.423, "structure_is_from": "the Materials Project"}, {"formula": "Ca", "share_of_atoms": 0.037}], "energy_above_that_mixture_meV_per_atom": 58}, "structure": {"cell": {"a": 9.672, "b": 9.929, "c": 10.702}, "sites": [["Ca", "8l", 0, 0.2981, 0.2326], ["Ca", "8m", 0.1939, 0, 0.1759], ["Ca", "8n", 0.2919, 0.3163, 0], ["Ni", "4g", 0, 0.1172, 0], ["Ni", "4i", 0, 0, 0.3937], ["In", "2b", 0, 0.5, 0.5], ["In", "2d", 0.5, 0, 0.5]], "relaxed_in": "r²SCAN", "before_relaxation": {"source": "a calculated one from the Alexandria database", "space_group": "Immm", "cell": {"a": 9.759, "b": 9.821, "c": 10.78}, "sites": [["Ca", "8l", 0, 0.2973, 0.2349], ["Ca", "8m", 0.1942, 0, 0.1769], ["Ca", "8n", 0.2907, 0.3158, 0], ["Ni", "4g", 0, 0.1226, 0], ["Ni", "4i", 0, 0, 0.3902], ["In", "2b", 0, 0.5, 0.5], ["In", "2d", 0.5, 0, 0.5]]}}, "notes_on_the_results": {"notes": ["The relaxed crystal is itself among the listed phases, one from Alexandria."]}, "run_times": {"relaxation_and_ground_state": ["The learned potential PET-OMat, first guess at the structure, which DFT may not use (18 atoms): 9 s on 4 vCPUs (AMD EPYC).", "r²SCAN single point, 2 runs (18 atoms): 30 s (72 k-points, light settings) and 58 s (3×3×3 k-mesh, spin-polarised) on 4 vCPUs (Intel Xeon).", "r²SCAN single point, 17 runs (spin-polarised): from 17 s (18 atoms, 72 k-points, light settings) to 2.7 min (36 atoms, 96 k-points) on 16 vCPUs, summing to 14 min.", "r²SCAN relaxation, 3 runs (spin-polarised): from 42 s (18 atoms, 96 k-points, 5 steps) to 2.6 min (36 atoms, 48 k-points, 4 steps) on 16 vCPUs, summing to 4.3 min.", "r²SCAN single point (18 atoms, 72 k-points, spin-polarised, light settings): 91 s on 16 vCPUs (AMD EPYC).", "r²SCAN single point with band energies (18 atoms, 192 k-points, bands at 90 k-points, spin-polarised): 66 s on 16 vCPUs (AMD EPYC).", "Together these used 5.8 vCPU-hours."]}}